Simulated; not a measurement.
{"formula": "Cs2Sb", "space_group": "Pnma", "property": "relaxed structure and ground state", "method": {"name": "AM05", "program": "VASP 6.6.1", "in_general": "The crystal is relaxed with density functional theory in VASP, a plane-wave PAW code, using AM05, a GGA functional, with spin. DFT starts from a learned potential's guess (PET-MAD or PET-OMat) where that lies near the starting structure, and from the starting structure too where the guess goes far. A few collinear magnetic orders are tried wherever a moment survives, and the relaxation keeps the starting symmetry unless such an order lowers it. All this is at 0 K, for perfectly ordered crystals, without zero-point energy, spin–orbit coupling, a Hubbard U or long-range dispersion forces. VASP gives the energies, forces and stresses, and our own optimiser moves the atoms and the cell, with the stress corrected for the finite cutoff."}, "structure": {"cell": {"a": 16.474, "b": 6.516, "c": 10.954}, "sites": [["Cs", "4c", 0.0443, 0.25, 0.1305], ["Cs", "4c", 0.2188, 0.25, 0.8375], ["Cs", "4c", 0.2787, 0.25, 0.1736], ["Cs", "4c", 0.4522, 0.25, 0.8761], ["Sb", "4c", 0.1633, 0.25, 0.4871], ["Sb", "4c", 0.3374, 0.25, 0.5251]], "relaxed_in": "AM05", "starting_structure": "a measured one from the Crystallography Open Database", "before_relaxation": {"space_group": "Pnma", "cell": {"a": 15.985, "b": 6.319, "c": 10.995}, "sites": [["Cs", "4c", 0.0065, 0.25, 0.1743], ["Cs", "4c", 0.2044, 0.25, 0.9059], ["Cs", "4c", 0.2561, 0.25, 0.2398], ["Cs", "4c", 0.4393, 0.25, 0.9136], ["Sb", "4c", 0.1618, 0.25, 0.5629], ["Sb", "4c", 0.3436, 0.25, 0.5916]]}}, "values": {"volume_Å3_per_atom": 48.99, "density_g_per_cm3": 4.38, "formation_energy_eV_per_atom": -0.385, "band_gap_eV": 0.2, "least_direct_gap_eV": 0.2, "magnetic_order": "none"}, "measured": ["Measured at an unlisted temperature: a = 15.985 Å, b = 6.319 Å and c = 10.995 Å (Hirschle and Röhr, Zeitschrift für anorganische und allgemeine Chemie 626, 1992, 2000; COD 1526333). The relaxed volume is 5.9% larger. In the measured cell, the relaxed fractional coordinates put the farthest atom 0.83 Å from its measured place. One Cs atom's 8 nearest Cs in the measured crystal lie at a mean of 4.37 Å, and in the relaxed one the same atoms lie at a mean of 4.75 Å. One Sb atom's nearest Cs in the measured crystal lies at 3.57 Å, and in the relaxed one those two lie 3.79 Å apart. Either the calculation or the measurement may be at fault, since published coordinates are often much less sure than the cell."], "notes_on_the_results": {"notes": ["Relaxed Cs₂Sb: space group Pnma, 24 atoms in the primitive cell, 48.99 Å³ per atom, 4.38 g/cm³", "Neighbours: Cs1 has 4 Sb (1 at 3.81, 2 at 3.97 and 1 at 4.37 Å) and 7 Cs at 3.89 to 4.87 Å. Cs2 has 5 Cs at 3.72 to 4.31 Å and 6 Sb (2 at 3.94, 2 at 3.96 and 2 at 4.13 Å). Cs3 has 6 Cs (5 at 3.72 to 4.33 and 1 at 4.87 Å) and 6 Sb at 3.93 to 4.11 Å. Cs4 has 4 Sb (1 at 3.79, 2 at 3.96 and 1 at 4.28 Å) and 6 Cs at 3.87 to 4.52 Å. Sb1 has 1 Sb at 2.90 Å and 10 Cs at 3.79 to 4.37 Å. Sb2 has 1 Sb at 2.90 Å and 10 Cs at 3.81 to 4.28 Å.", "DFT ends in this structure from the starting structure. From a learned potential's guess it ends with 24 of the 24 atoms over 0.15 Å from their places here, by up to 0.31 Å for Sb. That is 6 meV higher for all 24 atoms together.", "Formation energy: −0.385 eV per atom, from bcc Cs (space group Im-3m) and rhombohedral Sb (space group R-3m).", "Magnetism: no moments survive from a start with parallel spins.", "Band gap (AM05): 0.20 eV, direct, at Γ."]}, "run_times": {"this_calculation": ["VASP, AM05 single point, 2 runs (24 atoms, 6 k-points, spin-polarised, light settings): 3.6 to 4.0 min each on 32 vCPUs.", "The learned potential PET-OMat, finite-difference Hessian to precondition DFT's relaxation, 6 runs (24 atoms): 10 to 15 s each on 4 vCPUs (AMD EPYC), summing to 71 s.", "VASP, AM05 relaxation, 6 runs (24 atoms): from 14 min (24 k-points, 3 steps) to 2.1 h (12 k-points, 15 steps) on 32 vCPUs, summing to 4.3 h.", "VASP, AM05 single point with band energies (24 atoms, 24 k-points, bands at 65 k-points): 28 min on 32 vCPUs (AMD EPYC).", "Together these used 157 vCPU-hours."]}}